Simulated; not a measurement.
{"formula": "NaPtUS3", "space_group": "Cmcm", "property": "orbital make-up of the electronic states", "method": {"name": "r²SCAN, with Löwdin's projections of the states", "program": "our DFT code", "known_error": "In our tests on 61 crystals, our DFT code and VASP agreed within 0.05 eV on a centre and 1 point on a share nine times in ten, but another choice of orbitals often changes a share by 10 to 60% of itself, and typically moves a centre by 0.1 eV, or by 0.3 for an early metal's d and 0.7 for a metal's p."}, "notes": ["Our DFT code projects the states on free atoms' orbitals, made orthogonal by Löwdin's method, and our own script averages over energy, so counts and shares are approximate.", "A shell's centre is the mean energy of the middle 80% of its filled states, over all its element's atoms, and its marks are the means around their 10% and 90% points. Its count includes its share of the bonds, so a formally empty shell has one too.", "Energies are from the valence-band top, and states are counted down to −12 eV, or −17 for U 6d and S 3p. A shell may have gaps between its marks, so its centre is a mean and needn't be a level. Weight in a distant band can pull a mark far out, and the centre too.", "In reality the 5f states of U are much changed by spin–orbit coupling and by correlation, which are left out, so their figures are only a rough guide.", "The shares of the highest filled and the lowest empty state are means over any states that are degenerate with them. Those within 0.3 eV can differ, since a flatter band nearby can outweigh that state.", "The rest of the states lies in shells that aren't named, such as most elements' outer s, or in no orbital, as between the atoms. Most metals' empty p shells aren't projected on, so their neighbours' counts and shares take in part of that weight.", "The d shell of U is wide enough to take in part of the neighbours' states, so its weight in the filled states can be too high.", "These states are calculated without spin–orbit coupling, which would split Pt 5d, and could mix or swap the make-up of the band edges.", "The remaining notes are on the crystal's structure and ground state.", "A partly filled 5f shell has several states in r²SCAN, and a calculation can end in one that is up to 0.1 eV per atom above the lowest, with another gap and another ranking of the magnetic orders.", "The ground state's moments on uranium are the spins alone, without the orbital moments that spin–orbit coupling brings. The real moments on uranium, and their order, may be quite different, or they may vanish.", "r²SCAN puts the filled 5f levels of uranium too high and the empty ones too low, so the real gap may be much wider than r²SCAN's.", "The ground state's two gaps alone don't show whether spin–orbit coupling has inverted the bands.", "With spin–orbit coupling a gap in r²SCAN is usually too narrow, unless the bands are inverted, so it needn't be nearer the real one than the gap without.", "r²SCAN can choose the wrong magnetic order, or give one to a crystal that really has none."], "structure": {"cell": {"a": 3.989, "b": 12.796, "c": 10.216}, "sites": [["Na", "4c", 0, 0.2608, 0.25], ["Pt", "4c", 0, 0.5678, 0.25], ["U", "4a", 0, 0, 0], ["S", "4c", 0, 0.9404, 0.25], ["S", "8f", 0, 0.3638, 0.5403]], "relaxed_in": "r²SCAN", "starting_structure": "a calculated one from the Alexandria database"}, "values": {"filled_shells": {"Pt 5d": {"electrons_per_atom": 8.9, "centre_eV": -2.52, "lower_mark_eV": -4.8, "upper_mark_eV": -0.4}, "U 6d": {"electrons_per_atom": 2.7, "centre_eV": null, "lower_mark_eV": null, "upper_mark_eV": -1.2}, "U 5f": {"electrons_per_atom": 2.9, "centre_eV": -0.98, "lower_mark_eV": -3.3, "upper_mark_eV": -0.2}, "S 3p": {"electrons_per_atom": 4.4, "centre_eV": -3.53, "lower_mark_eV": -5.3, "upper_mark_eV": -1.0}}, "shares_within_0.3_eV_of_the_valence_band_top_percent": {"Pt 5d": 36, "U 5f": 28, "S 3p": 27, "U 6d": 4, "the rest": 6}, "shares_within_0.3_eV_of_the_conduction_band_bottom_percent": {"U 5f": 75, "S 3p": 12, "Pt 5d": 6, "U 6d": 4, "the rest": 3}, "shares_of_the_highest_filled_state_percent": {"Pt 5d": 42, "S 3p": 33, "U 5f": 18, "U 6d": 2, "the rest": 4}, "shares_of_the_lowest_empty_state_percent": {"U 5f": 68, "U 6d": 11, "S 3p": 10, "Pt 5d": 8, "the rest": 4}}, "ground_state": {"method": "r²SCAN", "program": "our DFT code", "energy_above_hull_meV_per_atom": 120, "magnetic_order": "antiferromagnetic"}, "notes_on_the_results": {"notes": ["Part of U 6d lies far down, among the s bands, which pull its lower mark down to −13.3 eV, and can pull its centre too, which comes out at −4.93 eV, so neither is given as a value."]}, "run_times": {"this_property": ["Our DFT code, r²SCAN single point with density of states (24 atoms, 60 k-points, 432-point k-mesh for the density of states, spin-polarised): 5.1 min on 16 vCPUs (Intel Xeon)."]}}